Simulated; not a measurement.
{"material": "monolayer PtS₂ on Ru(11-20)", "family": "contacts to monolayer semiconductors", "design": {"channel": "PtS2", "contact": "Ru", "face": "(11-20)"}, "system": "monolayer PtS₂ on Ru(11-20)", "channel": "PtS₂", "contact": "Ru", "contact_structure": "hcp", "contact_face": "(11-20)", "method": "One unstrained sheet on a slab of the contact, relaxed in r²SCAN+rVV10 by our DFT code, with 0.1 eV of Gaussian smearing, from a structure that the learned potential PET-MAD had chosen and relaxed. The free sheet's HSE06 band edges, with spin–orbit shifts from r²SCAN in VASP, are placed by the electrostatic potential at the sheet's innermost atoms. The values are the cells' weighted mean.", "check_against_measurements": {"summary": "Against published spectra of 18 monolayers on clean conductors (such as those of Bruix et al.), hole barriers were 0.20 eV off (root mean square, and 0.64 at worst), and the change from one channel to another 0.13 eV off, while three monolayer transistors' electron barriers (Xing et al. and Liu et al.) were 0.16 to 0.63 eV under the calculated ones. The change from one contact to another is much less sure: in those spectra it was 0.23 eV off, no better than predicting no change (0.20), and in devices, mostly of thicker flakes that were calculated as one sheet, it was 0.34 eV off against 0.42, a gain that rests on one laboratory's series, with only 5 of 14 large calculated changes measured at half their size or more. One more measured contact gave no result, as its relaxation didn't settle. A later comparison, with one spectrum each of MoSSe, WSSe, PtTe₂, phosphorene, arsenene and PbI₂ (such as that of Sakano et al.), was worse: their hole barriers were 0.38 eV off (0.73 for phosphorene), and a change of channel 0.41 eV, against 0.73 for predicting none. Beyond those, only the dichalcogenides of Mo and W, PtSe₂, InSe and GaSe were compared. The other properties, the metallic compounds and most of the other contacts weren't.", "properties": {"electron barrier": {"bar": "missed, with an error of 0.23 eV in a change of contact in spectra, against 0.20 for predicting no change, though it met the bar in devices and, over all the spectra, for a change of channel", "least_change_taken_as_resolved": "0.45 eV"}, "hole barrier": {"bar": "missed, with an error of 0.23 eV in a change of contact in spectra, against 0.20 for predicting no change, though it met the bar in devices and, over all the spectra, for a change of channel", "least_change_taken_as_resolved": "0.45 eV"}}, "failed": {"a barrier's change between two contacts, against spectra": "an error in a change of 0.23 eV, against a bar of 0.40 and 0.20 for predicting no change, though it beat that against devices"}}, "limits": "This is an ideal, clean and static contact to an undoped sheet, unlike a metal that is evaporated straight onto one. The free sheet's edges are moved rigidly, which leaves out the contact's screening of the gap and the mixing of their states. Barriers read from transistors can be far lower. Only pure Fe, Co and Ni have spin, and no charge density wave is looked for, though a contact's free top layer can relax into one. The sheet can shift one thin slab's work function by up to about 0.3 eV.", "caution": "Some of these results are doubtful; see the notes after them.", "definitions": "The electron barrier is the sheet's conduction edge less the Fermi level, and the hole barrier the Fermi level less its valence edge. The spacing is between the two facing planes of atoms. The work of separation parts the two without letting either relax.", "free_sheet": {"structure": "1T", "lattice_A": [3.523, 3.523], "ionisation_energy_eV": 6.964, "electron_affinity_eV": 4.313}, "values": {"electron_barrier_eV": 1.925, "hole_barrier_eV": 0.725, "work_function_of_slab_underside_eV": 4.463, "vacuum_level_change_on_adding_sheet_eV": 1.143, "rigid_work_of_separation_J_per_m2": 5.393, "spacing_between_outer_planes_A": 1.37}, "cells": [{"contact_thickness": "6 planes", "contact_strains": [0.0227, -0.0296], "area_A2": 118.25, "weight": 0.5, "values": {"electron_barrier_eV": 1.999, "hole_barrier_eV": 0.651, "work_function_of_slab_underside_eV": 4.519, "vacuum_level_change_on_adding_sheet_eV": 1.137, "rigid_work_of_separation_J_per_m2": 5.75, "spacing_between_outer_planes_A": 1.332}, "largest_force_eV_per_A": 0.023, "structure_from_learned_potential": {"cell_A": [[-1.762, 9.154, 0.0], [-12.331, -3.051, 0.0], [0.0, 0.0, 25.65]], "symbols": ["Pt", "S", "S", "Pt", "S", "S", "Pt", "S", "S", "Pt", "S", "S", "Pt", "S", "S", "Pt", "S", "S", "Pt", "S", "S", "Pt", "S", "S", "Pt", "S", "S", "Pt", "S", "S", "Pt", "S", "S", "Ru", "Ru", "Ru", "Ru", "Ru", "Ru", "Ru", "Ru", "Ru", "Ru", "Ru", "Ru", "Ru", "Ru", "Ru", "Ru", "Ru", "Ru", "Ru", "Ru", "Ru", "Ru", "Ru", "Ru", "Ru", "Ru", "Ru", "Ru", "Ru", "Ru", "Ru", "Ru", "Ru", "Ru", "Ru", "Ru", "Ru", "Ru", "Ru", "Ru", "Ru", "Ru", "Ru", "Ru", "Ru", "Ru", "Ru", "Ru", "Ru", "Ru", "Ru", "Ru", "Ru", "Ru", "Ru", "Ru", "Ru", "Ru", "Ru", "Ru", "Ru", "Ru", "Ru", "Ru", "Ru", "Ru", "Ru", "Ru", "Ru", "Ru", "Ru", "Ru"], "positions_A": [[-11.695, 7.047, 16.149], [-11.82, 9.101, 17.434], [-10.449, 9.302, 14.548], [-13.617, 10.56, 16.74], [-13.78, 12.62, 17.938], [-12.081, 11.875, 15.524], [-8.551, 7.53, 16.783], [-8.601, 9.597, 17.987], [-7.061, 8.755, 15.483], [-10.222, 10.707, 16.747], [-9.995, 12.653, 18.038], [-8.588, 11.653, 14.651], [-11.905, 13.709, 16.887], [-11.999, 15.69, 18.06], [-10.531, 14.861, 15.276], [-5.064, 7.532, 16.457], [-4.618, 9.417, 17.886], [-3.311, 8.669, 15.22], [-6.712, 10.515, 16.963], [-6.403, 12.12, 18.65], [-5.327, 11.516, 15.266], [-7.927, 13.595, 17.98], [-8.41, 15.768, 17.918], [-7.129, 15.043, 14.635], [-1.569, 7.473, 16.618], [-1.283, 9.638, 17.553], [-0.126, 8.241, 14.872], [-3.14, 10.665, 16.47], [-3.019, 12.533, 17.919], [-1.748, 12.046, 15.004], [-5.068, 13.567, 17.453], [-5.18, 15.859, 17.942], [-3.848, 14.586, 15.534], [-0.914, 4.519, 13.679], [-0.027, -0.043, 13.544], [-4.938, 3.492, 13.66], [-4.098, -1.086, 13.628], [-9.047, 2.481, 13.606], [-8.219, -2.132, 13.81], [-11.412, 3.584, 13.602], [-10.591, -0.997, 13.737], [-3.263, 5.595, 13.586], [-2.412, 1.072, 13.654], [-7.326, 4.685, 13.762], [-6.488, 0.034, 13.581], [-1.312, 6.867, 12.268], [-0.44, 2.291, 12.304], [-5.46, 5.856, 12.244], [-4.533, 1.279, 12.261], [-9.5, 4.838, 12.304], [-8.697, 0.239, 12.227], [-11.866, 5.84, 12.295], [-11.04, 1.269, 12.296], [-3.676, 7.861, 12.245], [-2.784, 3.317, 12.275], [-7.819, 6.896, 12.307], [-6.868, 2.303, 12.258], [-1.762, 9.154, 10.943], [-0.881, 4.577, 10.943], [-5.872, 8.137, 10.943], [-4.991, 3.56, 10.943], [-9.983, 7.12, 10.943], [-9.102, 2.543, 10.943], [-10.57, -1.017, 10.943], [-11.451, 3.56, 10.943], [-2.349, 1.017, 10.943], [-3.23, 5.594, 10.943], [-6.459, 0.0, 10.943], [-7.34, 4.577, 10.943], [-0.44, 2.288, 9.593], [-1.321, 6.865, 9.593], [-4.551, 1.271, 9.593], [-5.432, 5.848, 9.593], [-8.661, 0.254, 9.593], [-9.542, 4.831, 9.593], [-11.01, 1.271, 9.593], [-11.891, 5.848, 9.593], [-2.789, 3.306, 9.593], [-3.67, 7.882, 9.593], [-6.9, 2.288, 9.593], [-7.781, 6.865, 9.593], [-0.881, 4.577, 8.239], [-1.762, 9.154, 8.239], [-4.991, 3.56, 8.239], [-5.872, 8.137, 8.239], [-9.102, 2.543, 8.239], [-9.983, 7.12, 8.239], [-11.451, 3.56, 8.239], [-10.57, -1.017, 8.239], [-3.23, 5.594, 8.239], [-2.349, 1.017, 8.239], [-7.34, 4.577, 8.239], [-6.459, 0.0, 8.239], [-1.321, 6.865, 7.0], [-0.44, 2.288, 7.0], [-5.432, 5.848, 7.0], [-4.551, 1.271, 7.0], [-9.542, 4.831, 7.0], [-8.661, 0.254, 7.0], [-11.891, 5.848, 7.0], [-11.01, 1.271, 7.0], [-3.67, 7.882, 7.0], [-2.789, 3.306, 7.0], [-7.781, 6.865, 7.0], [-6.9, 2.288, 7.0]]}, "structure_after_dft": {"cell_A": [[-1.762, 9.154, 0.0], [-12.331, -3.051, 0.0], [0.0, 0.0, 25.65]], "symbols": ["Pt", "S", "S", "Pt", "S", "S", "Pt", "S", "S", "Pt", "S", "S", "Pt", "S", "S", "Pt", "S", "S", "Pt", "S", "S", "Pt", "S", "S", "Pt", "S", "S", "Pt", "S", "S", "Pt", "S", "S", "Ru", "Ru", "Ru", "Ru", "Ru", "Ru", "Ru", "Ru", "Ru", "Ru", "Ru", "Ru", "Ru", "Ru", "Ru", "Ru", "Ru", "Ru", "Ru", "Ru", "Ru", "Ru", "Ru", "Ru", "Ru", "Ru", "Ru", "Ru", "Ru", "Ru", "Ru", "Ru", "Ru", "Ru", "Ru", "Ru", "Ru", "Ru", "Ru", "Ru", "Ru", "Ru", "Ru", "Ru", "Ru", "Ru", "Ru", "Ru", "Ru", "Ru", "Ru", "Ru", "Ru", "Ru", "Ru", "Ru", "Ru", "Ru", "Ru", "Ru", "Ru", "Ru", "Ru", "Ru", "Ru", "Ru", "Ru", "Ru", "Ru", "Ru", "Ru", "Ru"], "positions_A": [[-11.522, 7.117, 16.205], [-11.771, 9.186, 17.462], [-10.505, 9.371, 14.545], [-13.595, 10.414, 16.517], [-13.801, 12.435, 17.89], [-12.098, 11.884, 15.516], [-8.571, 7.301, 16.765], [-8.467, 9.364, 18.162], [-7.18, 8.666, 15.476], [-10.175, 10.802, 17.633], [-9.561, 12.802, 18.448], [-8.622, 11.596, 14.649], [-11.617, 13.123, 17.42], [-11.961, 15.379, 18.038], [-10.543, 14.723, 15.193], [-4.967, 7.366, 16.402], [-4.517, 9.401, 17.392], [-3.617, 7.902, 14.531], [-6.662, 10.382, 16.959], [-6.212, 12.054, 18.556], [-5.404, 11.547, 15.204], [-7.592, 13.753, 17.953], [-8.368, 15.878, 17.947], [-7.179, 14.72, 14.684], [-1.4, 7.426, 16.643], [-1.114, 9.559, 17.509], [-0.019, 8.304, 14.951], [-2.811, 10.4, 16.1], [-2.91, 12.183, 17.696], [-1.662, 11.948, 14.814], [-4.8, 13.417, 17.277], [-5.155, 15.604, 17.94], [-3.708, 14.561, 15.547], [-0.868, 4.54, 13.684], [-0.033, -0.039, 13.735], [-4.964, 3.476, 13.655], [-4.096, -1.013, 13.647], [-9.076, 2.467, 13.637], [-8.186, -2.216, 13.802], [-11.401, 3.644, 13.662], [-10.496, -1.042, 13.665], [-3.242, 5.653, 13.632], [-2.395, 1.155, 13.728], [-7.348, 4.643, 13.68], [-6.534, 0.045, 13.603], [-1.289, 6.876, 12.292], [-0.442, 2.284, 12.314], [-5.46, 5.866, 12.29], [-4.538, 1.253, 12.281], [-9.527, 4.844, 12.26], [-8.685, 0.248, 12.229], [-11.888, 5.838, 12.292], [-11.03, 1.259, 12.281], [-3.658, 7.884, 12.221], [-2.779, 3.296, 12.267], [-7.813, 6.878, 12.296], [-6.87, 2.292, 12.268], [-1.762, 9.154, 10.966], [-0.881, 4.577, 10.966], [-5.872, 8.137, 10.966], [-4.991, 3.56, 10.966], [-9.983, 7.12, 10.966], [-9.102, 2.543, 10.966], [-10.57, -1.017, 10.966], [-11.451, 3.56, 10.966], [-2.349, 1.017, 10.966], [-3.23, 5.594, 10.966], [-6.459, 0.0, 10.966], [-7.34, 4.577, 10.966], [-0.44, 2.288, 9.607], [-1.321, 6.865, 9.607], [-4.551, 1.271, 9.607], [-5.432, 5.848, 9.607], [-8.661, 0.254, 9.607], [-9.542, 4.831, 9.607], [-11.01, 1.271, 9.607], [-11.891, 5.848, 9.607], [-2.789, 3.306, 9.607], [-3.67, 7.882, 9.607], [-6.9, 2.288, 9.607], [-7.781, 6.865, 9.607], [-0.881, 4.577, 8.249], [-1.762, 9.154, 8.249], [-4.991, 3.56, 8.249], [-5.872, 8.137, 8.249], [-9.102, 2.543, 8.249], [-9.983, 7.12, 8.249], [-11.451, 3.56, 8.249], [-10.57, -1.017, 8.249], [-3.23, 5.594, 8.249], [-2.349, 1.017, 8.249], [-7.34, 4.577, 8.249], [-6.459, 0.0, 8.249], [-1.321, 6.865, 6.989], [-0.44, 2.288, 6.989], [-5.432, 5.848, 6.989], [-4.551, 1.271, 6.989], [-9.542, 4.831, 6.989], [-8.661, 0.254, 6.989], [-11.891, 5.848, 6.989], [-11.01, 1.271, 6.989], [-3.67, 7.882, 6.989], [-2.789, 3.306, 6.989], [-7.781, 6.865, 6.989], [-6.9, 2.288, 6.989]]}}, {"contact_thickness": "7 planes", "contact_strains": [0.0227, -0.0296], "area_A2": 118.25, "weight": 0.5, "values": {"electron_barrier_eV": 1.852, "hole_barrier_eV": 0.798, "work_function_of_slab_underside_eV": 4.406, "vacuum_level_change_on_adding_sheet_eV": 1.148, "rigid_work_of_separation_J_per_m2": 5.036, "spacing_between_outer_planes_A": 1.408}, "largest_force_eV_per_A": 0.037, "structure_from_learned_potential": {"cell_A": [[-1.762, 9.154, 0.0], [-12.331, -3.051, 0.0], [0.0, 0.0, 26.987]], "symbols": ["Pt", "S", "S", "Pt", "S", "S", "Pt", "S", "S", "Pt", "S", "S", "Pt", "S", "S", "Pt", "S", "S", "Pt", "S", "S", "Pt", "S", "S", "Pt", "S", "S", "Pt", "S", "S", "Pt", "S", "S", "Ru", "Ru", "Ru", "Ru", "Ru", "Ru", "Ru", "Ru", "Ru", "Ru", "Ru", "Ru", "Ru", "Ru", "Ru", "Ru", "Ru", "Ru", "Ru", "Ru", "Ru", "Ru", "Ru", "Ru", "Ru", "Ru", "Ru", "Ru", "Ru", "Ru", "Ru", "Ru", "Ru", "Ru", "Ru", "Ru", "Ru", "Ru", "Ru", "Ru", "Ru", "Ru", "Ru", "Ru", "Ru", "Ru", "Ru", "Ru", "Ru", "Ru", "Ru", "Ru", "Ru", "Ru", "Ru", "Ru", "Ru", "Ru", "Ru", "Ru", "Ru", "Ru", "Ru", "Ru", "Ru", "Ru", "Ru", "Ru", "Ru", "Ru", "Ru", "Ru", "Ru", "Ru", "Ru", "Ru", "Ru", "Ru", "Ru", "Ru", "Ru", "Ru", "Ru", "Ru"], "positions_A": [[-11.686, 7.065, 17.522], [-11.781, 9.154, 18.78], [-10.428, 9.27, 15.899], [-13.613, 10.554, 18.097], [-13.781, 12.603, 19.304], [-12.134, 11.883, 16.846], [-8.553, 7.491, 18.146], [-8.616, 9.563, 19.325], [-7.06, 8.726, 16.841], [-10.158, 10.683, 17.953], [-9.988, 12.597, 19.345], [-8.608, 11.684, 16.026], [-11.913, 13.674, 18.252], [-12.002, 15.655, 19.425], [-10.538, 14.835, 16.638], [-5.053, 7.504, 17.823], [-4.602, 9.38, 19.269], [-3.316, 8.676, 16.583], [-6.717, 10.469, 18.341], [-6.383, 12.109, 19.987], [-5.333, 11.532, 16.702], [-7.928, 13.552, 19.295], [-8.408, 15.725, 19.255], [-7.125, 15.032, 15.987], [-1.569, 7.457, 17.987], [-1.277, 9.625, 18.923], [-0.129, 8.253, 16.254], [-3.133, 10.65, 17.854], [-3.0, 12.534, 19.279], [-1.756, 12.03, 16.358], [-5.07, 13.508, 18.669], [-5.175, 15.782, 19.301], [-3.846, 14.59, 16.872], [-0.917, 4.513, 15.035], [-0.03, -0.049, 14.904], [-4.924, 3.48, 15.04], [-4.084, -1.092, 14.991], [-9.061, 2.486, 14.965], [-8.216, -2.152, 15.177], [-11.431, 3.593, 14.957], [-10.59, -1.002, 15.097], [-3.262, 5.598, 14.932], [-2.416, 1.086, 15.026], [-7.326, 4.682, 15.119], [-6.474, 0.011, 14.93], [-1.313, 6.867, 13.616], [-0.44, 2.288, 13.658], [-5.461, 5.853, 13.591], [-4.529, 1.276, 13.62], [-9.501, 4.834, 13.654], [-8.692, 0.245, 13.582], [-11.868, 5.845, 13.643], [-11.041, 1.267, 13.649], [-3.674, 7.866, 13.593], [-2.788, 3.318, 13.63], [-7.817, 6.894, 13.66], [-6.864, 2.303, 13.626], [-1.762, 9.154, 12.303], [-0.881, 4.577, 12.303], [-5.872, 8.137, 12.303], [-4.991, 3.56, 12.303], [-9.983, 7.12, 12.303], [-9.102, 2.543, 12.303], [-10.57, -1.017, 12.303], [-11.451, 3.56, 12.303], [-2.349, 1.017, 12.303], [-3.23, 5.594, 12.303], [-6.459, 0.0, 12.303], [-7.34, 4.577, 12.303], [-0.44, 2.288, 10.952], [-1.321, 6.865, 10.952], [-4.551, 1.271, 10.952], [-5.432, 5.848, 10.952], [-8.661, 0.254, 10.952], [-9.542, 4.831, 10.952], [-11.01, 1.271, 10.952], [-11.891, 5.848, 10.952], [-2.789, 3.306, 10.952], [-3.67, 7.882, 10.952], [-6.9, 2.288, 10.952], [-7.781, 6.865, 10.952], [-0.881, 4.577, 9.584], [-1.762, 9.154, 9.584], [-4.991, 3.56, 9.584], [-5.872, 8.137, 9.584], [-9.102, 2.543, 9.584], [-9.983, 7.12, 9.584], [-11.451, 3.56, 9.584], [-10.57, -1.017, 9.584], [-3.23, 5.594, 9.584], [-2.349, 1.017, 9.584], [-7.34, 4.577, 9.584], [-6.459, 0.0, 9.584], [-1.321, 6.865, 8.243], [-0.44, 2.288, 8.243], [-5.432, 5.848, 8.243], [-4.551, 1.271, 8.243], [-9.542, 4.831, 8.243], [-8.661, 0.254, 8.243], [-11.891, 5.848, 8.243], [-11.01, 1.271, 8.243], [-3.67, 7.882, 8.243], [-2.789, 3.306, 8.243], [-7.781, 6.865, 8.243], [-6.9, 2.288, 8.243], [-1.762, 9.154, 7.0], [-0.881, 4.577, 7.0], [-5.872, 8.137, 7.0], [-4.991, 3.56, 7.0], [-9.983, 7.12, 7.0], [-9.102, 2.543, 7.0], [-10.57, -1.017, 7.0], [-11.451, 3.56, 7.0], [-2.349, 1.017, 7.0], [-3.23, 5.594, 7.0], [-6.459, 0.0, 7.0], [-7.34, 4.577, 7.0]]}, "structure_after_dft": {"cell_A": [[-1.762, 9.154, 0.0], [-12.331, -3.051, 0.0], [0.0, 0.0, 26.987]], "symbols": ["Pt", "S", "S", "Pt", "S", "S", "Pt", "S", "S", "Pt", "S", "S", "Pt", "S", "S", "Pt", "S", "S", "Pt", "S", "S", "Pt", "S", "S", "Pt", "S", "S", "Pt", "S", "S", "Pt", "S", "S", "Ru", "Ru", "Ru", "Ru", "Ru", "Ru", "Ru", "Ru", "Ru", "Ru", "Ru", "Ru", "Ru", "Ru", "Ru", "Ru", "Ru", "Ru", "Ru", "Ru", "Ru", "Ru", "Ru", "Ru", "Ru", "Ru", "Ru", "Ru", "Ru", "Ru", "Ru", "Ru", "Ru", "Ru", "Ru", "Ru", "Ru", "Ru", "Ru", "Ru", "Ru", "Ru", "Ru", "Ru", "Ru", "Ru", "Ru", "Ru", "Ru", "Ru", "Ru", "Ru", "Ru", "Ru", "Ru", "Ru", "Ru", "Ru", "Ru", "Ru", "Ru", "Ru", "Ru", "Ru", "Ru", "Ru", "Ru", "Ru", "Ru", "Ru", "Ru", "Ru", "Ru", "Ru", "Ru", "Ru", "Ru", "Ru", "Ru", "Ru", "Ru", "Ru", "Ru", "Ru"], "positions_A": [[-11.687, 7.127, 17.585], [-11.784, 9.276, 18.768], [-10.397, 9.275, 15.896], [-13.647, 10.538, 17.971], [-13.801, 12.576, 19.266], [-12.196, 11.902, 16.802], [-8.581, 7.376, 18.174], [-8.647, 9.467, 19.341], [-7.162, 8.655, 16.829], [-10.046, 10.653, 17.861], [-9.913, 12.5, 19.376], [-8.65, 11.729, 16.003], [-11.85, 13.521, 18.383], [-12.022, 15.556, 19.453], [-10.563, 14.738, 16.681], [-4.978, 7.45, 17.82], [-4.666, 9.458, 19.088], [-3.332, 8.625, 16.491], [-6.731, 10.368, 18.356], [-6.379, 11.999, 20.012], [-5.414, 11.472, 16.568], [-7.858, 13.486, 19.224], [-8.365, 15.662, 19.22], [-7.108, 15.024, 15.999], [-1.564, 7.423, 18.003], [-1.28, 9.627, 18.894], [-0.138, 8.303, 16.321], [-3.101, 10.618, 17.761], [-2.996, 12.474, 19.217], [-1.727, 11.995, 16.3], [-5.085, 13.522, 18.822], [-5.154, 15.742, 19.359], [-3.902, 14.562, 16.911], [-0.898, 4.538, 15.088], [0.002, -0.049, 14.897], [-4.948, 3.495, 15.013], [-4.094, -1.111, 15.025], [-9.091, 2.482, 14.985], [-8.221, -2.243, 15.21], [-11.455, 3.653, 14.976], [-10.542, -1.015, 15.09], [-3.272, 5.581, 14.946], [-2.408, 1.076, 15.056], [-7.338, 4.711, 15.135], [-6.497, -0.033, 14.916], [-1.319, 6.871, 13.613], [-0.438, 2.28, 13.666], [-5.469, 5.862, 13.577], [-4.537, 1.263, 13.621], [-9.503, 4.834, 13.629], [-8.696, 0.25, 13.574], [-11.856, 5.846, 13.613], [-11.047, 1.264, 13.647], [-3.662, 7.865, 13.605], [-2.781, 3.317, 13.63], [-7.824, 6.887, 13.65], [-6.872, 2.296, 13.64], [-1.762, 9.154, 12.312], [-0.881, 4.577, 12.312], [-5.872, 8.137, 12.312], [-4.991, 3.56, 12.312], [-9.983, 7.12, 12.312], [-9.102, 2.543, 12.312], [-10.57, -1.017, 12.312], [-11.451, 3.56, 12.312], [-2.349, 1.017, 12.312], [-3.23, 5.594, 12.312], [-6.459, 0.0, 12.312], [-7.34, 4.577, 12.312], [-0.44, 2.288, 10.966], [-1.321, 6.865, 10.966], [-4.551, 1.271, 10.966], [-5.432, 5.848, 10.966], [-8.661, 0.254, 10.966], [-9.542, 4.831, 10.966], [-11.01, 1.271, 10.966], [-11.891, 5.848, 10.966], [-2.789, 3.306, 10.966], [-3.67, 7.882, 10.966], [-6.9, 2.288, 10.966], [-7.781, 6.865, 10.966], [-0.881, 4.577, 9.59], [-1.762, 9.154, 9.59], [-4.991, 3.56, 9.59], [-5.872, 8.137, 9.59], [-9.102, 2.543, 9.59], [-9.983, 7.12, 9.59], [-11.451, 3.56, 9.59], [-10.57, -1.017, 9.59], [-3.23, 5.594, 9.59], [-2.349, 1.017, 9.59], [-7.34, 4.577, 9.59], [-6.459, 0.0, 9.59], [-1.321, 6.865, 8.253], [-0.44, 2.288, 8.253], [-5.432, 5.848, 8.253], [-4.551, 1.271, 8.253], [-9.542, 4.831, 8.253], [-8.661, 0.254, 8.253], [-11.891, 5.848, 8.253], [-11.01, 1.271, 8.253], [-3.67, 7.882, 8.253], [-2.789, 3.306, 8.253], [-7.781, 6.865, 8.253], [-6.9, 2.288, 8.253], [-1.762, 9.154, 6.986], [-0.881, 4.577, 6.986], [-5.872, 8.137, 6.986], [-4.991, 3.56, 6.986], [-9.983, 7.12, 6.986], [-9.102, 2.543, 6.986], [-10.57, -1.017, 6.986], [-11.451, 3.56, 6.986], [-2.349, 1.017, 6.986], [-3.23, 5.594, 6.986], [-6.459, 0.0, 6.986], [-7.34, 4.577, 6.986]]}}], "notes_on_the_results": {"notes": ["in the first cell, the atoms of the sheet's lowest plane lie from 0.85 to 1.87 Å over the contact's top plane, and the barriers are means over places that differ by up to 1.37 eV", "in the second cell, the atoms of the sheet's lowest plane lie from 0.87 to 1.88 Å over the contact's top plane, and the barriers are means over places that differ by up to 1.23 eV", "a bond in the sheet has changed by over 10%, so the barriers only say where the free sheet's edges would lie"]}, "run_times": ["starting structure from the learned potential PET-MAD, 2 runs (105 to 117 atoms): 110 to 147 s each on 16 vCPUs (AMD EPYC, Intel Xeon).", "r²SCAN+rVV10 relaxation in our DFT code, 3 runs (105 to 117 atoms): 1,371 to 3,206 s each on 60 vCPUs (Intel Xeon).", "r²SCAN+rVV10 single point in our DFT code, 2 runs (105 to 117 atoms): 200 to 210 s each on 60 vCPUs (AMD EPYC, Intel Xeon).", "r²SCAN+rVV10 single points on the whole and its two parts in our DFT code, 2 runs (105 to 117 atoms): 149 to 290 s each on 60 vCPUs (AMD EPYC, Intel Xeon)."]}